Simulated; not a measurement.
{"formula": "Sc6PdZn5", "space_group": "Cmmm", "property": "orbital make-up of the electronic states", "method": {"name": "r²SCAN, with Löwdin's projections of the states", "program": "our DFT code", "known_error": "In our tests on 61 crystals, our DFT code and VASP agreed within 0.05 eV on a centre and 1 point on a share nine times in ten, but another choice of orbitals often changes a share by 10 to 60% of itself, and typically moves a centre by 0.1 eV, or by 0.3 for an early metal's d and 0.7 for a metal's p."}, "notes": ["Our DFT code projects the states on free atoms' orbitals, made orthogonal by Löwdin's method, and our own script averages over energy, so counts and shares are approximate.", "A shell's centre is the mean energy of the middle 80% of its filled states, over all its element's atoms, and its marks are the means around their 10% and 90% points. Its count includes its share of the bonds, so a formally empty shell has one too.", "In our tests against measurement (in arXiv:1505.05245 and arXiv:2007.11150), r²SCAN put the d states of Zn and Cd 1.6 to 3.2 eV too high.", "Energies are from the Fermi level, and states are counted down to −12 eV, or −17 for Sc 3d and Zn 3d. A shell may have gaps between its marks, so its centre is a mean and needn't be a level. Weight in a distant band can pull a mark far out, and the centre too.", "Densities of states are of both spins, and are converged to about 5%, except beside narrow peaks and in dips. Those at the Fermi level are averaged over about 0.1 eV, so beside a steep edge they take in its tail.", "The rest of the states lies in shells that aren't named, such as most elements' outer s, or in no orbital, as between the atoms. Most metals' empty p shells aren't projected on, so their neighbours' counts and shares take in part of that weight.", "The d shell of Sc is wide enough to take in part of the neighbours' states, so its weight in the filled states and at the Fermi level can be too high."], "values": {"filled_shells": {"Sc 3d": {"electrons_per_atom": 2.1, "centre_eV": -1.7, "lower_mark_eV": -4.7, "upper_mark_eV": -0.2}, "Pd 4d": {"electrons_per_atom": 9.3, "centre_eV": -3.64, "lower_mark_eV": -4.2, "upper_mark_eV": -2.9}, "Zn 3d": {"electrons_per_atom": 9.9, "centre_eV": -7.28, "lower_mark_eV": -7.4, "upper_mark_eV": -7.1}}, "states_at_the_fermi_level_per_eV_per_atom": 0.67, "mean_states_per_eV_per_atom_in_ranges_from_the_fermi_level": {"−1.5 to 0 eV": 0.64, "−0.3 to 0 eV": 0.61, "0 to 0.3 eV": 0.69, "0 to 1.5 eV": 0.88}, "shares_at_the_fermi_level_percent": {"Sc 3d": 73, "Pd 4d": 2, "Zn 3d": 1, "the rest": 25}, "states_at_the_fermi_level_per_eV_per_atom_of_its_element": {"Sc 3d": 0.98, "Pd 4d": 0.13, "Zn 3d": 0.017}}, "structure": {"cell": {"a": 4.704, "b": 14.088, "c": 6.644}, "sites": [["Sc", "4k", 0, 0, 0.2479], ["Sc", "8n", 0, 0.3345, 0.2492], ["Pd", "2b", 0.5, 0, 0], ["Zn", "2c", 0.5, 0, 0.5], ["Zn", "4i", 0, 0.1697, 0], ["Zn", "4j", 0, 0.1676, 0.5]], "relaxed_in": "r²SCAN", "starting_structure": "a calculated one from the Alexandria database"}, "ground_state": {"method": "r²SCAN", "program": "our DFT code", "energy_above_hull_meV_per_atom": 0, "magnetic_order": "none"}, "notes_on_the_results": {"notes": ["Within 1.5 eV of the Fermi level the density of states, per eV and atom and averaged over about 0.1 eV, is highest (1.25) at +1.25 eV. Within 1.5 eV of the Fermi level it is lowest (0.40) at +0.85 eV."]}, "run_times": {"this_property": ["Our DFT code, r²SCAN single point with density of states (12 atoms, 384 k-points, 2,250-point k-mesh for the density of states): 50 s on 16 vCPUs (AMD EPYC)."]}}